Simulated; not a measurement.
{"property": "capture of carriers at a defect's level", "host": "monoclinic HfO₂", "formula": "HfO2", "space_group": "P2_1/c", "defect": "Sn on a site of Hf next to Ta on a site of Hf", "symbol": "Sn_Hf–Ta_Hf", "level": "(-1/-2)", "series": ["Capture at the levels of Sn_Hf–Ta_Hf in monoclinic HfO₂", "Capture at the (-1/-2) level of Sn_Hf in monoclinic HfO₂, alone and with a neighbouring defect", "Capture at the (-1/-2) level of Ta_Hf in monoclinic HfO₂, alone and with a neighbouring defect"], "method": "Every value is calculated by DFT, and not measured, in our plane-wave PAW DFT code. Each is under its method's name: the screened hybrid HSE06; DD-r²SCAN, which is r²SCAN with a share of 1/ε∞ = 0.22 of unscreened exact exchange; the middle-range hybrid HISS; or plain r²SCAN, whose gap is too narrow. The cell has 144 sites, on r²SCAN's lattice, with one mean-value k-point and smooth cutoffs centred on 510 eV (HSE06 and HISS) and 540 eV (DD-r²SCAN and r²SCAN). Each charge's start came from a search of many sites, shapes and spins in r²SCAN and HSE06, on an earlier build. HSE06 relaxed those starts. To find two states that a downhill path joins, one charge's structure is then given the other charge and relaxed. Each method relaxed both states at those spins, and followed each along the line through the minima, with closed shells kept unpolarised. Lower electronic states were searched for at both minima's structures, and not at the other points. The points take a looser SCF tolerance than the default, which moved a test's energy by under 0.2 meV. Where the carrier leaves its orbital on the defect, the difference of the two curves is extended as a straight line. Levels have Kumagai and Oba's correction (Phys. Rev. B 89, 195205), and count from that method's own band edges. The ions beyond the cell are added, as a second vibration that a point charge displaces, to the relaxation energies, Huang–Rhys factors, light, barriers and cross-sections. Cross-sections follow Alkauskas, Yan and Van de Walle (Phys. Rev. B 90, 075202), on each method's anharmonic curves. All take HSE06's electron–phonon coupling with the bands within 26 meV of the edge, uncorrected for the cell's charge, and a point charge's Sommerfeld factor at HSE06's harmonic mean mass. That analysis is by our own code. There is no spin–orbit coupling, dispersion term, vibrational entropy or narrowing of the gap by vibrations.", "lab_check": {"result": "This kind missed most of the marks that were set before it was compared with measurements. Only its levels passed. The figures are HSE06's, mostly for Si, Ge and GaN, and no gate oxide or silicon nitride was checked.", "levels": "Passed in HSE06 and DD-r²SCAN, and missed in the other two. 55 of 57 were found, and missed by 0.13 eV on average (10% of the gap), and by up to 0.67. DD-r²SCAN's missed by 0.13, HISS's by 0.18 and r²SCAN's by 0.28. Differences within a host missed by 0.14 eV, which is 90% of their mean size, though those over 0.2 eV had the right sign in 93% of pairs. The only three in oxides (Ga₂O₃ and ZnO) were all about 0.4 eV too shallow (34 to 71% of their depth). HSE06's gaps of GaN and AlN are 8% too narrow, and the other hybrids' 5 to 16% too wide. Oxides' gaps may be further off.", "relaxation_energies": "Missed. 20 were too large by 0.17 eV on average (53% of the measured mean), as an offset and not a factor, and the other hybrids' were larger still. In GaN about 0.07 eV of that comes from how the measured ones are defined. Changes within a host were good to 28%, and those over 0.1 eV had the right sign in 96% of pairs. Ten phonon energies were 37% too low, largely as they leave out the ions beyond the cell.", "light": "Missed. All 16 energies were too low, by 0.45 eV on average (17%; DD-r²SCAN's missed by 12% and HISS's by 11%) and by up to 1.3 in ZnO, though changes over 0.2 eV within a host all had the right sign. Ten widths in GaN were within 11% on average, but their order was unreliable.", "cross_sections": "Missed badly. 30 of 44 got a value. The 16 that release under three times their relaxation energy were off by a median factor of 10, and by up to 10⁵. The other 14 were off by a median factor of about 6,000, and by up to 10¹⁰ or more, nearly all too low, as were all 7 at attractive centres.", "barriers": "Missed. The cross-sections' own had a value for only 11, which missed by 0.02 eV on average, or as much as their size. Of the 16 classical barriers on the curves, 8 were under 0.1 eV, and the rest were 0.12 to 2.3 eV. So a high barrier or a small cross-section here doesn't show that the real capture is slow."}, "known_error": "A random sample, of 69 levels of 25 defects, was repeated in HSE06 in a cell about twice as large, at one k-point. In gaps over 2 eV the levels moved by 0.3% of the gap on average, the relaxation energies by 1.5% of their mean and the barriers by 5% of theirs. In narrower gaps those were 1.3%, 7% and 27%, the last mostly in a few cases. Cross-sections typically moved under twofold, but at worst by over 10⁵ (in Ge). By the later, fuller set of those repeats, about one in nine distances between the minima, and one in seven Huang–Rhys factors, moved by 10% or more. Searching 26 crossings in all coordinates changed their barriers by about 20% of their mean, and lowered 5 by over 0.1 eV. In a small cell, VASP's HSE06 repeated 172 sums of the two relaxation energies to 0.3% of their mean in the wider gaps, and to 0.5% in the narrower. In one more it ended in another electronic state, and was 55% higher. A barrier that rests on an extended curve is rough. Searching 61 defects again, with three times the random moves, found a lower state at 7 of their 183 stable charges (4%).", "definitions": "Q is the mass-weighted distance along the straight line from the higher charge's minimum (x = 0) to the lower's (x = 1). A charge's relaxation energy is its energy at the other's structure above its own minimum. Its phonon energy is from the cell's curvature along Q about that minimum, and its Huang–Rhys factor counts the phonons in its relaxation. A barrier on the curves is the least classical energy at which the two states meet, with the carrier at its band's edge. Tunnelling or a crossing off the line can make a real activation energy far lower, and a repulsive centre's field adds to it. Marcus's is (released − λ)²/4λ, for the mean relaxation energy λ, where the two are within twofold. A capture is inverted if it releases more than the final charge's relaxation energy. Light's energies are vertical ones, between the level and that band's edge. They're given where they lie in the gap and both charges keep the carrier on the defect, and don't show that it glows. A width is at half height, for a Gaussian. It takes one vibration along the line for all those in the cell, and so is narrower than they would give wherever soft and stiff ones both take part. A cross-section is for direct capture by many phonons alone, into one final structure, and is the coefficient over √(3kT/m), with the density-of-states mass. It leaves out capture through excited or hydrogen-like states, other vibrations, Auger capture and light, so a real one can be far larger. The carrier is taken to be in its band, though many oxides trap holes by themselves. A host's atom between the sites, with an empty site beside it, has sometimes just swung aside by about 1 Å, with its bonds whole. A small v is a vacancy.", "notes_with_values_in_HSE06_unless_they_name_another_method": ["In this host HSE06 traps a hole with no defect, about 0.11 eV from its band's edge. So a defect binds one only by as much as its level is deeper than that.", "Some of these results are doubtful; see the notes after them."], "band_gap_eV": {"HSE06": 5.72, "DD-r²SCAN": 6.58, "HISS": 6.58, "r²SCAN": 4.59}, "level_above_valence_band_eV": {"HSE06": 4.96, "DD-r²SCAN": 5.34, "HISS": 5.47, "r²SCAN": 4.23}, "distance_between_the_minima_u½Å": {"HSE06": 1.71, "DD-r²SCAN": 1.72, "HISS": 1.67, "r²SCAN": 1.67}, "longest_move_of_an_atom_Å": {"HSE06": 0.11, "DD-r²SCAN": 0.12, "HISS": 0.12, "r²SCAN": 0.11}, "part_of_each_relaxation_energy_from_ions_beyond_the_cell_eV": 0.28, "states": [{"charge": -1, "net_spin_μB": 0, "structure_in_HSE06": "One Sn lies on a 7-fold site of Hf, with 7 O at 2.15 to 2.53 Å. One Ta lies on a 7-fold site of Hf, with 7 O at 1.91 to 2.24 Å. Those two atoms are 3.27 Å apart.", "relaxation_energy_eV": {"HSE06": 0.88, "DD-r²SCAN": 0.93, "HISS": 0.97, "r²SCAN": 0.77}, "phonon_energy_meV": {"HSE06": 42, "DD-r²SCAN": 44, "HISS": 47, "r²SCAN": 39}, "Huang_Rhys_factor": {"HSE06": 17.0, "DD-r²SCAN": 18.0, "HISS": 18.0, "r²SCAN": 16.0}}, {"charge": -2, "net_spin_μB": 1, "structure_in_HSE06": "One Sn lies on a 7-fold site of Hf, with 7 O at 2.14 to 2.60 Å. One Ta lies on a 7-fold site of Hf, with 7 O at 1.97 to 2.25 Å. Those two atoms are 3.23 Å apart.", "relaxation_is_a_rough_one_from_an_extended_curve_in": "r²SCAN", "relaxation_energy_eV": {"HSE06": 0.84, "DD-r²SCAN": 0.91, "HISS": 0.96, "r²SCAN": 0.71}, "phonon_energy_meV": {"HSE06": 40, "DD-r²SCAN": 42, "HISS": 45, "r²SCAN": 37}, "Huang_Rhys_factor": {"HSE06": 17.0, "DD-r²SCAN": 18.0, "HISS": 18.0, "r²SCAN": 15.0}}], "electron_capture": {"reaction": "Sn_Hf–Ta_Hf(-1) + e⁻ → Sn_Hf–Ta_Hf(-2)", "centre": "repulsive", "energy_released_eV": {"HSE06": 0.76, "DD-r²SCAN": 1.24, "HISS": 1.11, "r²SCAN": 0.36}, "barrier_rests_on_an_extended_curve_in": "r²SCAN", "barrier_on_the_curves_eV": {"HSE06": 0.0, "DD-r²SCAN": 0.03, "HISS": 0.01, "r²SCAN": 0.05}, "Marcus's_barrier_eV": {"HSE06": 0.0, "DD-r²SCAN": 0.03, "HISS": 0.01, "r²SCAN": 0.05}, "emitted_light_eV": {"DD-r²SCAN": 0.33, "HISS": 0.15}, "absorbed_light_that_frees_the_carrier_eV": {"HSE06": 1.64, "DD-r²SCAN": 2.17, "HISS": 2.08, "r²SCAN": 1.13}, "direct_multiphonon_cross_section_at_300_K_cm²": {"HSE06": 4.8e-16, "DD-r²SCAN": 2.5e-16, "HISS": 4.2e-16, "r²SCAN": 9.8e-17}, "its_range_among_the_hybrids_in_decades": 0.3, "in_HSE06": {"coupling_eV_per_u½Å": 0.083, "coupling_taken_at": "Sn_Hf–Ta_Hf(-2)", "Sommerfeld_factor_at_300_K": 0.009, "coefficient_at_300_K_cm³_per_s": 4.5e-09, "cross_section_cm²": {"150 K": 1.3e-16, "450 K": 7.7e-16}, "its_activation_energy_near_300_K_eV": 0.04}}, "hole_capture": {"reaction": "Sn_Hf–Ta_Hf(-2) + h⁺ → Sn_Hf–Ta_Hf(-1)", "centre": "attractive", "energy_released_eV": {"HSE06": 4.96, "DD-r²SCAN": 5.34, "HISS": 5.47, "r²SCAN": 4.23}, "barrier_on_the_curves_eV": {"HSE06": "over 2.5", "DD-r²SCAN": "over 2.5", "HISS": "over 2.5", "r²SCAN": "over 2.5"}, "Marcus's_barrier_eV": {"HSE06": "over 2.5", "DD-r²SCAN": "over 2.5", "HISS": "over 2.5", "r²SCAN": "over 2.5"}, "emitted_light_eV": {"HSE06": 4.08, "DD-r²SCAN": 4.41, "HISS": 4.49, "r²SCAN": 3.45}, "its_width_at_0_K_eV": {"HSE06": 0.51, "DD-r²SCAN": 0.53, "HISS": 0.55, "r²SCAN": 0.48}, "absorbed_light_that_frees_the_carrier_eV": {"DD-r²SCAN": 6.25, "HISS": 6.43}, "doubts_on_the_cross_section": "In HSE06 the capture releases over three times its relaxation energy, where one vibration gives far too little, and other routes usually take over. An attractive centre often captures much faster through its hydrogen-like states.", "direct_multiphonon_cross_section_at_300_K_cm²": {"HSE06": "under 1e-24", "DD-r²SCAN": "under 1e-24", "HISS": "under 1e-24", "r²SCAN": "under 1e-24"}, "in_HSE06": {"coupling_eV_per_u½Å": 0.012, "coupling_taken_at": "Sn_Hf–Ta_Hf(-1)", "Sommerfeld_factor_at_300_K": 30.0}}, "agreement_between_methods": {"the_level_lies": {"in the gap's upper half": "HSE06, DD-r²SCAN, HISS and r²SCAN"}, "the_lower_barrier_on_the_curves_is": {"the electron's": "HSE06, DD-r²SCAN, HISS and r²SCAN"}, "the_electron's_capture_is": {"not inverted": "HSE06 and r²SCAN", "inverted": "DD-r²SCAN and HISS"}, "the_hole's_capture_is": {"inverted": "HSE06, DD-r²SCAN, HISS and r²SCAN"}, "range_of_λ_among_the_hybrids_as_percent_of_its_mean": 12}, "atoms_in_HSE06": {"orbital_that_takes_the_carrier": "By Löwdin's projections at x = 0.5 and one k-point, which can make like atoms differ, it has 66% on Ta1 (mostly d), and 2% on the half of the atoms that is furthest from the defect.", "bonds_and_near_distances_that_change_most_Å_from_-1_to_-2": ["O1–Ta1 1.908 → 2.026", "Hf1–O1 2.110 → 2.016", "O1–Sn1 2.350 → 2.258", "O3–Ta1 1.955 → 2.036", "O9–Sn1 2.414 → 2.487", "Hf2–O4 2.299 → 2.228"], "columns": "atom | place at x = 0, in Å from the defect's middle | move to x = 1, in Å | moments at x = 0 and 1, in μB | Bader charges likewise", "nearest_atoms": ["Sn1 | -1.17 0.21 -1.12 | 0.03 0.01 0.05 | 0.00 0.01 | 1.59 1.56", "Ta1 | 1.17 -0.21 1.12 | 0.05 0.00 -0.03 | 0.00 0.69 | 3.06 2.66", "O1 | -0.39 0.88 0.99 | -0.06 0.04 -0.03 | 0.00 0.03 | -1.29 -1.33", "O2 | 0.71 -0.80 -0.68 | 0.06 0.05 -0.06 | 0.00 0.01 | -1.31 -1.33", "O3 | 0.03 -1.65 1.77 | -0.02 -0.02 0.03 | 0.00 0.03 | -1.32 -1.35", "O4 | 1.85 1.25 2.47 | -0.03 0.04 0.05 | 0.00 0.02 | -1.39 -1.40", "O5 | -0.10 1.93 -1.82 | 0.00 0.00 0.00 | 0.00 0.00 | -1.35 -1.35", "O6 | 2.27 -1.20 2.70 | 0.03 -0.01 0.01 | 0.00 0.02 | -1.39 -1.40", "O7 | 2.85 -1.27 0.20 | 0.07 -0.05 -0.08 | 0.00 0.03 | -1.39 -1.40", "O8 | 2.25 1.35 -0.08 | 0.03 0.03 -0.01 | 0.00 0.02 | -1.40 -1.41", "O9 | -2.08 -1.39 -2.69 | -0.01 -0.01 -0.01 | 0.00 0.00 | -1.39 -1.39", "O10 | -2.97 1.48 0.04 | -0.04 0.01 0.00 | 0.00 0.00 | -1.40 -1.40", "O11 | -2.54 -1.46 0.20 | -0.01 -0.01 0.01 | 0.00 0.00 | -1.38 -1.38", "O12 | -2.53 1.42 -2.88 | -0.01 0.01 -0.01 | 0.00 0.00 | -1.40 -1.40", "Hf1 | -1.74 2.41 1.54 | 0.02 -0.03 -0.01 | 0.00 0.02 | 2.77 2.74", "Hf2 | 0.73 2.84 3.70 | 0.00 0.00 0.00 | 0.00 0.01 | 2.76 2.76"]}, "curves_in_HSE06": {"columns": "x | Q in u½Å | the cell's energy in eV above its own minimum, of Sn_Hf–Ta_Hf(-1) | of Sn_Hf–Ta_Hf(-2). Brackets mark a point that the curve leaves out, as one charge's electrons are changing their state there or before it, and a dash one that wasn't obtained.", "points": ["-1.91 | -3.25 | 2.620 | –", "-1.43 | -2.44 | 1.416 | –", "-0.96 | -1.63 | 0.613 | –", "-0.48 | -0.81 | 0.148 | (1.136)", "0.00 | 0.00 | 0.000 | 0.558", "0.25 | 0.43 | 0.039 | 0.317", "0.50 | 0.85 | 0.152 | 0.142", "0.75 | 1.28 | 0.338 | 0.036", "1.00 | 1.71 | 0.593 | 0.000", "1.50 | 2.55 | 1.296 | 0.140", "2.03 | 3.46 | 2.322 | 0.600", "2.57 | 4.38 | 3.652 | 1.400", "3.14 | 5.35 | 5.344 | 2.601"]}, "host_crystal": {"primitive_cell_Å": ["5.1136 0.0000 -0.0068", "0.0000 5.1816 0.0000", "-0.8647 0.0000 5.2237"], "supercell_matrix": [[-1, 2, -1], [1, 2, 1], [2, -1, -1]], "nearest_image_Å": 12.4, "means_over_directions_in_r²SCAN": {"optical_permittivity": 4.55, "static_permittivity": 17.6, "mean_longitudinal_optical_phonon_meV": 83}, "masses_of_one_band_and_valley_in_HSE06": {"electron": {"density_of_states": 1.6, "harmonic_mean": 1.3}, "hole": {"density_of_states": 3.1, "harmonic_mean": 2.7}}}, "notes_on_the_results": {"notes_with_values_in_HSE06_unless_they_name_another_method": ["This Sn_Hf–Ta_Hf(-1) lies 0.06 eV above the lowest that was found at that charge. The level between the two charges' lowest states is at 5.02 eV from the valence band's edge."]}, "run_times": ["HSE06 relaxation and search for lower electronic states in our DFT code, 3 runs (144 atoms): 31 to 42 s each on one H100.", "HSE06 in our DFT code: both charges' relaxations, the points of both curves, and the searches for lower electronic states (144 atoms): 255 s on one H100.", "HSE06 relaxation of the perfect supercell, and band edges in the primitive cell, in our DFT code (144 atoms): 19 s on one H200.", "HSE06 electron–phonon couplings with the band edges in our DFT code (144 atoms): 170 s on one H100.", "DD-r²SCAN in our DFT code: both charges' relaxations, the points of both curves, and the searches for lower electronic states (144 atoms): 341 s on one H100.", "DD-r²SCAN relaxation of the perfect supercell, and band edges in the primitive cell, in our DFT code (144 atoms): 17 s on one H200.", "HISS in our DFT code: both charges' relaxations, the points of both curves, and the searches for lower electronic states (144 atoms): 336 s on one H100.", "HISS relaxation of the perfect supercell, and band edges in the primitive cell, in our DFT code (144 atoms): 49 s on one H200.", "r²SCAN in our DFT code: both charges' relaxations, the points of both curves, and the searches for lower electronic states (144 atoms): 1,618 s on 32 vCPUs (Intel Xeon 6975P-C).", "r²SCAN relaxation of the perfect supercell, and band edges in the primitive cell, in our DFT code (144 atoms): 20 s on 32 vCPUs (AMD EPYC)."]}